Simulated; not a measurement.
{"formula": "Ni3Sn", "space_group": "P6_3/mmc", "property": "surface energy and work function", "of": {"face": "(1 0 -1 0)", "termination": "NiSn, with 2 Ni at 0.76 Å beneath it as cut"}, "method": {"name": "r²SCAN on a slab", "program": "dft", "known_error": "In our r²SCAN tests, work functions were 0.2 eV too low on average and up to 0.7 (37 faces of 16 crystals), and five elements' mean surface energies within 21% of measurement; compounds' are untested."}, "notes": ["The slab has no spin, so any moment that Ni would take up at the face is left out.", "The surface stress is rough: in our test on one face of a metal, it went from 0.8 to 1.9 N/m with the mesh and the thickness.", "The cut breaks 36.3 Ni–Sn (2.62 to 2.63 Å) and 18.1 Ni–Ni (2.74 Å) bonds per nm², for the two new faces together.", "The slab is bare and stoichiometric. A learned potential (PET-OMat) chose its cut and starting positions, from which r²SCAN relaxed it. A reconstruction may have been missed, and no other thickness was tried.", "The values leave out spin–orbit coupling."], "structure": {"cell": {"a": 5.245, "c": 4.207}, "sites": [["Ni", "6h", 0.8406, 0.6812, 0.25], ["Sn", "2c", "1/3", "2/3", 0.25]], "relaxed_in": "r²SCAN", "starting_structure": "a measured one from the Crystallography Open Database", "slab": {"atoms": 24, "thickness_A": 13.6, "surface_cell": {"a": 4.21, "b": 5.25, "gamma": 90.0}}}, "values": {"surface_energy_J_per_m2": 1.47, "work_function_eV": 4.5, "tensile_surface_stress_averaged_over_directions_N_per_m": 2.8, "outer_atoms_move_out_from_slab_middle_A": {"Ni": -0.2, "Sn": 0.04}}, "ground_state": {"method": "r²SCAN", "program": "dft", "energy_above_hull_meV_per_atom": 8, "magnetic_order": "none"}, "run_times": {"this_property": ["The learned potential PET-OMat, first guess at the structure, which DFT may not use (8 atoms): 7 s on 4 vCPUs (Intel Xeon).", "The learned potential PET-OMat, screening and relaxations of candidate slabs, 3 runs (at most 112 atoms): from 19 s (1 face) to 89 s (12 faces) on 16 vCPUs, summing to 2.5 min.", "r²SCAN relaxation in a fixed cell (24 atoms, 63 k-points, cell with vacuum, 4 steps): 2.6 min on 4 vCPUs (Intel Xeon Platinum 8488C).", "r²SCAN relaxation in a fixed cell, 2 runs (49 k-points, cell with vacuum, 4 steps): 12 s (24 atoms) and 30 s (32 atoms) on 16 vCPUs (AMD EPYC).", "r²SCAN single point, 4 runs: from 11 s (8 atoms, 1,936 k-points) to 2.6 min (24 atoms, 143 k-points, cell with vacuum) on 4 vCPUs, summing to 5.0 min.", "r²SCAN single point, 2 runs (121 k-points, cell with vacuum): 13 s (24 atoms) and 51 s (32 atoms) on 16 vCPUs (AMD EPYC).", "Together these used 98 vCPU-minutes.", "These runs were for 3 cuts of its faces together."]}}